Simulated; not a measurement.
{"formula": "Mg2Mo3O8", "space_group": "P6_3mc", "property": "point defect", "of": {"defect": "Mg on Mo's site"}, "method": {"name": "r²SCAN supercell at one k-point, searched from several starting structures in PBEsol, corrected for its size, and set against HSE06's band edges", "program": "VASP 6.6.1, with our DFT code for the band edges and the permittivity, and pydefect 0.10.1 for the correction", "known_error": "This sort of defect wasn't checked systematically, but donors' levels deeper than 0.1 eV were 0.4 eV from measured ones on average, and anion vacancies' 0.6 eV; formation energies were 0.5 eV off for Schottky and Frenkel pairs, nearly all in halides, and a like calculation of neutral oxygen vacancies was 0.8 eV off."}, "notes": ["Charges from +2 to −2 were calculated, in a supercell of 78 atoms whose images lie 9.9 Å apart. There, at one mean-value k-point, away from Γ, VASP relaxed twelve defect structures with PBEsol, and then, with r²SCAN, the best at each charge that the defect held. A relaxation stops, often at its first step in the second functional, once it is predicted to gain under 4 meV more in the first or 8 meV in the second, and that gain is counted. One that runs out of steps may have up to 50 meV left. The size correction (after Kumagai and Oba) uses a static permittivity of 6.8 to 13.8 by axis.", "O₂ is taken as no richer than at 1000 K and 1 bar, and all else is at 0 K.", "The remaining notes are on the crystal's structure and ground state.", "The gap in r²SCAN is typically 20 to 30% too narrow, by our tests."], "caution": "Some of these results are doubtful; see the notes after them.", "values": {"host_band_gap_eV": 2.98, "stable_charges": [0], "further_charges_may_be_stable": true, "transition_levels": [], "formation_energy_with_fermi_level_at_valence_band_top_eV": {"0": 0.96}, "formation_energy_with_fermi_level_in_mid_gap_eV": 0.96, "growth_for_these_energies": {"favours_the_defect": "most", "chemical_potentials_from_elements_at_0_K_eV": {"Mg": -3.52, "Mo": -1.72}, "in_equilibrium_with": ["solid MgO from the Materials Project", "solid MgMoO₄ from the Materials Project"]}, "opposite_growth": {"chemical_potentials_from_elements_at_0_K_eV": {"Mg": -3.15, "Mo": 0.0}, "in_equilibrium_with": ["elemental Mo", "solid MoO₂ from the Materials Project"], "adds_to_formation_energy_eV": 1.35}}, "structure": {"cell": {"a": 5.754, "c": 9.923}, "sites": [["Mg", "2b", "1/3", "2/3", 0], ["Mg", "2b", "1/3", "2/3", 0.4355], ["Mo", "6c", 0.1455, 0.8545, 0.6968], ["O", "2a", 0, 0, 0.0543], ["O", "2b", "1/3", "2/3", 0.8024], ["O", "6c", 0.1674, 0.8326, 0.3138], ["O", "6c", 0.4875, 0.5125, 0.5806]], "relaxed_in": "r²SCAN", "starting_structure": "a measured one from the Crystallography Open Database"}, "ground_state": {"method": "r²SCAN", "program": "our DFT code", "energy_above_hull_meV_per_atom": 0, "magnetic_order": "none"}, "notes_on_the_results": {"notes": ["Aligned by the mean electrostatic potential, HSE06's valence-band top lies 0.58 eV below r²SCAN's, and its conduction-band bottom 0.41 eV above r²SCAN's, whose gap is 1.99 eV with the supercell's settings. Unless it is said below, a deep level stays put while those edges move, so its depth changes by that edge's shift.", "At a charge of −2, it has 6 O at 1.99 to 2.07 Å, where Mo had 6 O at 1.95 to 2.15 Å, and lies 0.3 Å off the site. At a charge of −1, with one unpaired electron and 72% of the atoms' spin on two Mo, it has 6 O at 1.99 to 2.10 Å, where Mo had 6 O at 1.95 to 2.15 Å, and lies 0.3 Å off the site. At a charge of 0, it has 6 O at 1.97 to 2.18 Å, where Mo had 6 O at 1.95 to 2.15 Å, and lies 0.4 Å off the site.", "The following capture's numbers are only for information, and aren't settled, since the energy of one of its two charges isn't. At a charge of −1 the defect can capture a hole from the valence-band top, which frees 2.08 eV. The atoms then move, by 1.2 amu^½ Å in mass-weighted distance, and give 0.62 eV to phonons, so the emission peaks at 1.46 eV. Of that relaxation, 0.20 eV is the correction for the cell's size, mostly for the ions' polarisation beyond it. The motion and its forces are only those within the cell. By the forces that set off that motion, the phonons' mean energy is 74 meV, and so the Huang–Rhys factor is 8.4. That makes the band 0.50 eV wide at half its height in the cold, and 0.53 eV at 300 K. The two states' parabolas cross 0.85 eV up, which is the classical barrier to capture without light. Any error in HSE06's gap passes into these energies.", "Not every starting structure settled in the search for a distortion that traps a hole at a charge of −2, so a lower state at a charge of −1 may have been missed.", "At a charge of −1, but for the move of the conduction-band bottom to HSE06's, electrons are bound hardly more deeply than in the perfect crystal, if at all, and may lie on the host. So that charge isn't counted. Whether a charge more negative than 0 is stable isn't known, since that turns on an energy that this method can't give.", "These numbers aren't settled, and are only for information. With the Fermi level at the valence-band top, the formation energy came out at 3.04 eV at a charge of −1 and 5.97 eV at −2. Counted from the valence-band top, the runs put the level (0/−1) at 2.08 eV and the level (−1/−2) at 2.93 eV.", "With the Fermi level at the valence-band top, the formation energy is 4.44 eV at a charge of +2 and 4.99 eV at +1. By these runs those charges are never stable, and in a larger cell the defect may not keep them.", "No charge more negative than −2 was calculated, though it may reach one, so a level may be missing, and the formation energy too high. This Mg has four valence electrons fewer than the Mo that it replaces, so the defect could take electrons as far as a charge of −4, and may well have further acceptor levels. This Mg has no valence electron left to give once the defect's charge is −2, so at 0 the further holes are on the host's atoms, some of which may have formed a new bond. Only the nearest neighbours are listed, so longer bonds may be left out. In such a compound of Mo, HSE06's gap may be too wide as well as too narrow, and the levels' depths err with it. The edges' error also passes into the formation energies of charged states, and of those with a shallow or localised carrier."]}, "run_times": {"this_property": ["Our DFT code, r²SCAN single point (26 atoms, 48 k-points): 14 s on 4 vCPUs (Intel Xeon).", "Our DFT code, HSE06 single point with band energies (26 atoms, 48 k-points, bands at 1 k-point): 59 s on 16 vCPUs (AMD EPYC).", "Our DFT code, r²SCAN single point with band energies (26 atoms, 75 k-points, bands at 4 k-points): 21 s on 4 vCPUs (Intel Xeon).", "Our DFT code, r²SCAN DFPT Γ-point phonons, permittivity and Born charges with their ground state (26 atoms, 75 k-points, further k-points of its own for the field's response): 3.0 min on 16 vCPUs (Intel Xeon).", "pydefect, finite-size charge corrections, 14 runs: 2 to 3 s each on 4 vCPUs, summing to 40 s.", "Its runs, timed or not, include those on the perfect crystal, and any on an element, but not those behind its hull of competing phases."]}}